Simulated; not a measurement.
{"formula": "K3Sc(BO3)2", "space_group": "P-3m1", "property": "orbital make-up of the electronic states", "method": {"name": "r²SCAN, with Löwdin's projections of the states", "program": "our DFT code", "known_error": "In our tests on 61 crystals, our DFT code and VASP agreed within 0.05 eV on a centre and 1 point on a share nine times in ten, but another choice of orbitals often changes a share by 10 to 60% of itself, and typically moves a centre by 0.1 eV, or by 0.3 for an early metal's d and 0.7 for a metal's p."}, "notes": ["Our DFT code projects the states on free atoms' orbitals, made orthogonal by Löwdin's method, and our own script averages over energy, so counts and shares are approximate.", "A shell's centre is the mean energy of the middle 80% of its filled states, over all its element's atoms, and its marks are the means around their 10% and 90% points. Its count includes its share of the bonds, so a formally empty shell has one too.", "What a shell has below the lowest energy that is counted, as in the 2s bands of N, O and F, is left out, so its count can be short.", "Energies are from the valence-band top, and states are counted down to −12 eV, or −17 for K 3p. A shell may have gaps between its marks, so its centre is a mean and needn't be a level. Weight in a distant band can pull a mark far out, and the centre too.", "The shares of the highest filled and the lowest empty state are means over any states that are degenerate with them. Those within 0.3 eV can differ, since a flatter band nearby can outweigh that state.", "The d shell of Sc is wide enough to take in part of the neighbours' states, so its weight in the filled states can be too high.", "The remaining notes are on the crystal's structure and ground state.", "The gap in r²SCAN is typically 20 to 30% too narrow, by our tests."], "caution": "Some of these results are doubtful; see the notes after them.", "values": {"filled_shells": {"K 3p": {"electrons_per_atom": 5.9, "centre_eV": -12.48, "lower_mark_eV": -12.8, "upper_mark_eV": -12.2}, "Sc 3d": {"electrons_per_atom": 1.2, "centre_eV": -3.36, "lower_mark_eV": -5.9, "upper_mark_eV": -1.4}, "B 2p": {"electrons_per_atom": 1.1, "centre_eV": -4.4, "lower_mark_eV": -5.1, "upper_mark_eV": -3.7}, "O 2p": {"electrons_per_atom": 5.0, "centre_eV": -2.75, "lower_mark_eV": -5.5, "upper_mark_eV": -0.8}}, "shares_within_0.3_eV_of_the_valence_band_top_percent": {"O 2p": 99, "the rest": 1}, "shares_within_0.3_eV_of_the_conduction_band_bottom_percent": {"Sc 3d": 20, "B 2p": 4, "O 2p": 2, "the rest": 74}, "shares_of_the_highest_filled_state_percent": {"O 2p": 99, "the rest": 1}, "shares_of_the_lowest_empty_state_percent": {"Sc 3d": 17, "B 2p": 4, "O 2p": 1, "the rest": 78}}, "structure": {"cell": {"a": 5.372, "c": 6.667}, "sites": [["K", "1a", 0, 0, 0], ["K", "2d", "1/3", "2/3", 0.2574], ["Sc", "1b", 0, 0, 0.5], ["B", "2d", "1/3", "2/3", 0.6889], ["O", "6i", 0.1846, 0.8154, 0.6891]], "relaxed_in": "r²SCAN", "starting_structure": "a calculated one from the Alexandria database"}, "ground_state": {"method": "r²SCAN", "program": "our DFT code", "energy_above_hull_meV_per_atom": 0, "magnetic_order": "none"}, "notes_on_the_results": {"notes": ["The highest energy at which K 3p holds most of the states is −12.14 eV, and the next band begins 5.35 eV above that.", "The rest of the states lies in shells that aren't named, such as most elements' outer s, or in no orbital, as between the atoms. At the conduction-band bottom it is so large that the named shells are a poor description. Most metals' empty p shells aren't projected on, so their neighbours' counts and shares take in part of that weight."]}, "run_times": {"this_property": ["Our DFT code, r²SCAN single point with density of states (12 atoms, 144 k-points, 1,296-point k-mesh for the density of states): 16 s on 16 vCPUs (Intel Xeon)."]}}